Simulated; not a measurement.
{"formula": "C10H10ClN3O2S", "space_group": "Cc", "property": "band gap", "method": {"name": "HSE06, without phonons or spin–orbit coupling, but for the values that name the coupling", "program": "dft", "known_error": "In our tests on crystals of molecules or rare-gas atoms, HSE06's gap was 2 to 4.6 eV narrower than our G₀W₀'s and 3.8 narrower than one measured band gap, though 0.3 above one edge of absorption."}, "notes": ["HSE06's band edges were sought on its k-mesh, at points where the ground state's bands lie at or near their edges, and where its own levels pointed to a narrower gap. So a place that symmetry doesn't fix is usually taken from those bands, and is only rough.", "Coordinates of k are in the reciprocal axes of the conventional cell."], "caution": "The crystal's structure or ground state is in some doubt; see the notes after the results.", "structure": {"cell": {"a": 13.02, "b": 13.306, "c": 8.604, "beta": 131.2}, "sites": [["C", "4a", 0, 0.0646, 0], ["C", "4a", 0.0307, 0.2844, 0.377], ["C", "4a", 0.012, 0.14, 0.9008], ["C", "4a", 0.1012, 0.4308, 0.3516], ["C", "4a", 0.2972, 0.3579, 0.3961], ["C", "4a", 0.3106, 0.2802, 0.3025], ["C", "4a", 0.393, 0.435, 0.4991], ["C", "4a", 0.4637, 0.2971, 0.8999], ["C", "4a", 0.4183, 0.2815, 0.305], ["C", "4a", 0.5, 0.1118, 0.8424], ["H", "4a", -0.0726, 0.2796, 0.7316], ["H", "4a", 0.075, 0.0049, 0.0793], ["H", "4a", 0.0956, 0.1375, 0.9015], ["H", "4a", 0.2117, 0.1244, 0.4644], ["H", "4a", 0.2641, 0.0069, 0.4578], ["H", "4a", 0.2369, 0.2198, 0.2279], ["H", "4a", 0.3861, 0.4928, 0.5803], ["H", "4a", 0.353, 0.2899, 0.7873], ["H", "4a", 0.4952, 0.2938, 1.0531], ["H", "4a", 0.4938, 0.3696, 0.883], ["O", "4a", 0.3053, 0.1134, 0.8488], ["O", "4a", 0.3896, 0.0513, 0.3374], ["N", "4a", 0.1411, 0.2656, 0.4024], ["N", "4a", 0.1844, 0.3554, 0.3875], ["N", "4a", 0.2399, 0.0528, 0.5242], ["S", "4a", 0.3563, 0.0521, 0.7738], ["Cl", "4a", 0.1235, 0.4477, 0.8223]], "relaxed_in": "r²SCAN+rVV10", "starting_structure": "a measured one from the Crystallography Open Database"}, "values": {"band_gap_eV": 4.8, "gap_type": "indirect", "valence_top_at": "Γ", "conduction_bottom_at": "zone-boundary point k = (0, 1, 0)", "least_direct_gap_eV": 4.85, "least_direct_gap_at": "near k = (0, 0.35, 0)", "band_gap_with_spin_orbit_eV": 4.8}, "ground_state": {"method": "r²SCAN+rVV10", "program": "dft", "energy_above_hull_meV_per_atom": 308, "band_gap_eV": 4.01, "magnetic_order": "none"}, "notes_on_the_results": {"notes": ["Spin–orbit coupling doesn't change the gap in r²SCAN on this structure, and so is taken not to change HSE06's.", "The remaining notes are on the crystal's structure and ground state.", "The crystal's relaxation moved far from the starting structure.", "Its volume ends 12% smaller and its cell's a ends 7% longer than in the measured structure from which it began. The calculation leaves out thermal and zero-point expansion."]}, "run_times": {"this_property": ["HSE06 single point with band energies (54 atoms, 12 k-points, bands at 4 k-points): 29 s on 16 vCPUs (AMD EPYC).", "r²SCAN single point, 2 runs (54 atoms): 7 s (3×3×3 k-mesh) and 40 s (72 k-points) on 16 vCPUs.", "r²SCAN single point with band energies, 2 runs (54 atoms, 3×3×3 k-mesh): 29 s (bands at 65 k-points) and 42 s (bands at 27 k-points) on 16 vCPUs (Intel Xeon).", "r²SCAN+SOC single point with band energies (54 atoms, 3×3×3 k-mesh, with a search for the band edges over many further k-points): 4.5 min on 16 vCPUs (Intel Xeon).", "Together these used 1.8 vCPU-hours.", "Of these, the runs added for a study of the band edges with spin–orbit coupling (methods run: r²SCAN, r²SCAN+SOC) used 1.7 vCPU-hours.", "A calculation may also rest on runs that weren't added for it."]}}